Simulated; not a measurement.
{"formula": "Mn2ZnGa", "space_group": "I4/mmm", "property": "Bader charges", "method": {"name": "r²SCAN, with Bader's analysis of the density", "program": "our DFT code", "known_error": "In our tests on over 100 crystals, our DFT code's and VASP's mean charges of an element differed by 0.01 e in the median, and by about 0.3 e at most, in perchlorates, where our DFT code's match a calculation with all the electrons."}, "notes": ["A Bader charge is not an oxidation state: in a salt it's usually smaller, and in an alloy it also counts how the atoms share the space.", "Our own script averages the atoms' charges, and gives any maximum of the density on a bond between two like atoms of a non-metal or metalloid to those atoms.", "Electrons between the atoms, as in an electride, count as an atom's unless the density has a maximum there.", "The remaining notes are on the crystal's structure and ground state.", "r²SCAN can give a metal moments that are too large, or that the real one lacks, and can choose the wrong order.", "r²SCAN's large moments on Mn made several metals' volumes over 5% too large in our tests."], "structure": {"cell": {"a": 3.928, "c": 7.284}, "sites": [["Mn", "4d", 0, 0.5, 0.25], ["Zn", "2a", 0, 0, 0], ["Ga", "2b", 0, 0, 0.5]], "relaxed_in": "r²SCAN", "starting_structure": "a calculated one from the Alexandria database"}, "values": {"mean_charges_e": {"Mn": 0.35, "Zn": -0.28, "Ga": -0.42}, "mean_basin_volumes_Å3": {"Mn": 12.8, "Zn": 14.4, "Ga": 16.2}}, "ground_state": {"method": "r²SCAN", "program": "our DFT code", "energy_above_hull_meV_per_atom": 13, "magnetic_order": "ferromagnetic"}, "notes_on_the_results": {"notes": ["The remaining notes are on the crystal's structure and ground state.", "The crystal's relaxation began in space group Fm-3m with 4 atoms in the primitive cell, and didn't keep that symmetry."]}, "run_times": {"this_property": ["Our DFT code, r²SCAN single point with Bader charges (8 atoms, 810 k-points, spin-polarised): 42 s on 4 vCPUs (AMD EPYC)."]}}